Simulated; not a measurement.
{"formula": "ScTiCoIr", "space_group": "F-43m", "property": "optical response and colour of a metal", "method": {"name": "r²SCAN", "program": "dft", "known_error": "In our tests on 21 metals, its reflectance near 633 nm missed the measured one by 4 percentage points in the median, but by 19 to 28 in copper, TiN and AuAl₂, and in an earlier test by 38 in VN."}, "notes": ["The spectrum is that of independent particles, without local fields or spin–orbit coupling. The free electrons' damping isn't calculated, but taken as 0.1 eV. The transitions between bands are smeared by 0.1 eV, and their lifetimes, which would smooth peaks and dips, are left out.", "A reflectance is a flat surface's at normal incidence, and the colour is that of its mirror reflection in daylight. They and ε are means over polarisations. The film is free-standing and has that mean ε, and the sunlight is AM1.5G. The sphere is far smaller than the wavelength, and a value for a range is a mean over photon energy.", "These are the figures of the magnetic order that is given, and can change much with that order. The plasma energy and colour can be far off if the moments are false.", "The lowest plasmon is taken as the first energy at which ε₁ rises through zero with an ε₂ under 2, or under 5 if that zero is sharp. The strongest peak of energy loss can lie far higher. Over 8 eV ε₁ often grazes zero, so the plasmon can be many eV wide, and another zero could have counted. Its energy hasn't been tested against measurement.", "The remaining notes are on the crystal's structure and ground state.", "r²SCAN puts the magnetic metals Cr, Fe and Co too low in energy beside many of their compounds, so one that has been made can seem unstable, most of all where that element is among its competing phases.", "r²SCAN can give a metal moments that are too large, or that the real one lacks, and can choose the wrong order."], "structure": {"cell": {"a": 6.241}, "sites": [["Sc", "4a", 0, 0, 0], ["Ti", "4b", 0.5, 0.5, 0.5], ["Co", "4c", 0.25, 0.25, 0.25], ["Ir", "4d", 0.75, 0.75, 0.75]], "relaxed_in": "r²SCAN", "starting_structure": "a calculated one from the Alexandria database"}, "values": {"unscreened_plasma_energy_of_free_electrons_eV": 3.32, "lowest_plasmon_eV": 14.5, "interband_onset_eV": null, "reflectance_percent": {"450 nm": 53, "550 nm": 54, "633 nm": 50, "650 nm": 50}, "permittivity_at_633_nm": {"ε1": 14, "ε2": 22}, "interband_ε2": {"0.5 eV": 41, "0.75 eV": 26, "1 eV": 22, "1.25 eV": 21, "1.5 eV": 18, "2 eV": 23, "3 eV": 18, "5 eV": 13}, "colour_CIELAB": {"L*": 78, "a*": -2, "b*": 0, "C*": 2}, "sunlight_absorbed_by_an_opaque_piece_percent": 48, "daylight_through_a_10_nm_film_percent": 17, "absorption_of_a_small_sphere_in_water_um2_per_um3": {"400 to 700 nm": 10, "700 to 1350 nm": 4.7}, "mean_interband_ε2_from_800_to_2500_nm": 24}, "ground_state": {"method": "r²SCAN", "program": "dft", "energy_above_hull_meV_per_atom": 32, "magnetic_order": "ferromagnetic"}, "notes_on_the_results": {"notes": ["The mean ε₁ first rises through zero at 0.78 eV, but with an ε₂ of 27 that is too damped to count as a plasmon. The lowest zero that is sharp, or has little loss, is the plasmon at 14.50 eV.", "Up to 8 eV, the mean ε₂ of the transitions between bands has local peaks of 26 at 2.2 eV and 18 at 4.7 eV. It is already over 1 at 0.3 eV, the lowest energy that is looked at, so no onset is given. A clear window, in which it stays under 1 just above the plasmon, is looked for only where the plasmon lies under 5 eV.", "The absorption of a small sphere of it in water has no strong, clear peak between 0.5 and 5 eV, but rises to 41 μm² per μm³ by 5 eV. The sphere's plasmon needs ε₁ near −3.5 and a small ε₂."]}, "run_times": {"this_property": ["r²SCAN single point with independent-particle optics (4 atoms, 15×15×15 k-mesh, 70 bands, k·p interpolation between the k-points, spin-polarised): 66 s on 4 vCPUs (AMD EPYC)."]}}